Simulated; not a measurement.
{"formula": "C10H10O2", "space_group": "P-1", "property": "spin–orbit splittings at the band edges", "method": {"name": "r²SCAN with spin–orbit coupling", "program": "dft", "known_error": "In our tests on 11 semiconductors with no atom heavier than tellurium, r²SCAN's split-off energies were typically 5% under the measured ones (in Carrier and Wei, arXiv:cond-mat/0403409), while its gaps are usually too narrow, and its spin splittings have had only one test against measurement (Sakano et al., arXiv:1205.3005)."}, "notes": ["The bands, and so the gap, were made self-consistent with spin–orbit coupling, with no atom moved.", "The crystal has an inversion, which with time reversal keeps every level twofold, so no band's spins are split.", "Coordinates of k are in the reciprocal axes of the conventional cell.", "The remaining notes are on the crystal's structure and ground state.", "In a crystal of molecules, the gap in r²SCAN+rVV10 was typically 35 to 45% narrower than by G₀W₀ in our tests."], "values": {"r²SCAN_gap_without_the_coupling_eV": 2.39, "r²SCAN_gap_with_the_coupling_eV": 2.39, "valence_top_at": "near k = (−0.58, 0.21, 0.08)", "conduction_bottom_at": "zone-boundary point k = (0.5, −0.5, 0)", "valence_spin_splitting_meV": 0, "valence_spin_splitting_coefficient_α_eV_Å": 0, "conduction_spin_splitting_meV": 0, "conduction_spin_splitting_coefficient_α_eV_Å": 0}, "structure": {"cell": {"a": 7.24, "b": 7.114, "c": 8.724, "alpha": 96.56, "beta": 96.43, "gamma": 116.12}, "sites": [["C", "2i", 0.0387, 0.247, 0.1933], ["C", "2i", 0.0502, 0.2584, 0.0407], ["C", "2i", 0.0772, 0.7586, 0.2369], ["C", "2i", 0.1133, 0.7622, 0.0809], ["C", "2i", 0.2101, 0.2722, 0.3102], ["C", "2i", 0.2325, 0.7759, 0.3568], ["C", "2i", 0.3067, 0.781, 0.051], ["C", "2i", 0.4215, 0.3189, 0.2717], ["C", "2i", 0.4225, 0.7969, 0.3233], ["C", "2i", 0.4603, 0.7995, 0.1697], ["H", "2i", 0.1044, 0.7841, 0.7623], ["H", "2i", 0.1132, 0.2521, 0.6225], ["H", "2i", 0.1958, 0.2857, 0.0025], ["H", "2i", 0.2012, 0.773, 0.4755], ["H", "2i", 0.3352, 0.7808, 0.9318], ["H", "2i", 0.4336, 0.17, 0.2578], ["H", "2i", 0.3909, 0.1857, 0.8549], ["H", "2i", 0.4521, 0.3865, 0.1661], ["H", "2i", 0.4578, 0.1909, 0.5836], ["H", "2i", 0.4588, 0.5708, 0.6294], ["O", "2i", 0.1083, 0.2616, 0.7352], ["O", "2i", 0.1835, 0.2522, 0.4465]], "relaxed_in": "r²SCAN+rVV10", "starting_structure": "a measured one from the Crystallography Open Database"}, "ground_state": {"method": "r²SCAN+rVV10", "program": "dft", "energy_above_hull_meV_per_atom": 181, "magnetic_order": "none"}, "notes_on_the_results": {"notes": ["Without the coupling, neither edge is a threefold level that lies clear of the other bands, so no split-off energy is given.", "The remaining notes are on the crystal's structure and ground state.", "Its volume ends 8% smaller than in the measured structure from which it began. The calculation leaves out thermal and zero-point expansion."]}, "run_times": {"this_property": ["r²SCAN single point, 2 runs (44 atoms): 6 s (36 k-points) and 14 s (120 k-points) on 16 vCPUs (AMD EPYC).", "r²SCAN single point with band energies, 3 runs (44 atoms, 36 k-points): from 9 s (bands at 15 k-points) to 19 s (bands at 106 k-points) on 16 vCPUs (AMD EPYC), summing to 38 s.", "r²SCAN+SOC single point with band energies (44 atoms, 36 k-points, with a search for the band edges over many further k-points): 15 s on 16 vCPUs (AMD EPYC).", "Together these used 19 vCPU-minutes."]}}